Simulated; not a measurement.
{"guest": "Ru", "face": "TaSi₂(10-12)", "about": "Ru in place of Si, from the face inwards. That bears on whether it gathers at the face of a growing film of TaSi2, or is buried in it. The face was cut from the crystal with a = 4.80, c = 6.59 Å, with Si outermost.", "method": "Plane-wave PAW DFT in VASP 6.6.1, with its usual datasets at 450 eV. rev-vdW-DF2 made the structures, from the proposals of the learned potential PET-MAD. RPBE, BEEF-vdW and r²SCAN+rVV10 are single points on those, with all lengths scaled to each one's own lattice. The face is an ideal one, in a small cell with no other defect, and energies are electronic unless they say otherwise. The slab is Ta24Si52, 10.2 Å thick with its lowest 24 atoms held, in a cell of 1.02 nm² by 23.9 Å. Its k-mesh is 2×2 shifted for structures and 4×3 shifted for energies, which are extrapolated from a Gaussian smearing of 0.2 eV, and have a dipole correction. The slab's runs have no spin, and each state was tested for a magnet from one start in rev-vdW-DF2. As the clean slab relaxed, an atom moved by 0.37 Å from the ideal cut. Against rev-vdW-DF2's, lengths are +0.6% in RPBE, +0.0% in BEEF-vdW, -0.5% in r²SCAN+rVV10. The guest is counted from solid Ru, and the atom that it replaces from solid Si, which needn't be in equilibrium with this compound.", "search": "One Si atom was replaced in each of 4 of its planes. At each site, PET-MAD relaxed 32 starts up to 1.5 Å off the site, and DFT the lowest one or two that stayed within 2.4 Å of it and left the other atoms on theirs. Any structure in which whole planes of the film had slid was set aside, even if lower, since these values are for the unfaulted film. The guest may be lower between the atoms, on top of the face, or where a neighbour has filled the site, none of which is sought here, and nor is any barrier.", "known_errors": ["Our check against measurements, mostly quoted ones, had only lone atoms in pure metals, with no halogen and only two on a lattice site. It added the interstitials' zero-point energies. For the deepest H's energy against the enthalpy of solution in the bulk, in 14 cases (H), rev-vdW-DF2 was off by a mean 0.11 eV (24% of their mean size), and by 21% in the changes between them, which met our mark. The first figure is 42% in RPBE, 52% in BEEF-vdW and 23% in r²SCAN+rVV10. For the face's state against the deepest, beside the enthalpy of segregation, in 15 cases (C, S, Si and H), rev-vdW-DF2 was off by a mean 0.29 eV (23% of their mean size), and by 56% in the changes between them, which missed our mark. The first figure is 25% in RPBE, 25% in BEEF-vdW and 30% in r²SCAN+rVV10. Those on a lattice site were off by 0.70 eV (50%) and 0.75 eV (79%), against measurements that we had marked beforehand as weak.", "In random samples, the differences between a case's states and tops moved by a mean 0.01 eV (1% of their mean size) and at most 0.10 eV, in 174 cases, with two more k-points each way in rev-vdW-DF2. Lone atoms' formation energies then moved by a mean 0.01 eV (1% of their mean size) and at most 0.14 eV, in 171 cases. The Bader charges' grid wasn't tested.", "Our DFT code, a second code with its own datasets, differed on the energies between states and tops by a mean 0.02 eV (1% of their mean size) and at most 0.14 eV, in 122 cases, and in r²SCAN+rVV10 by a mean 0.02 eV (1% of their mean size) and at most 0.15 eV, in 122 cases. It didn't repeat the formation energies.", "On lattice sites, a larger slab moved those differences in rev-vdW-DF2 by a mean 0.11 eV (13% of their mean size) and at most 0.53 eV, in 18 cases, and the formation energies by a mean 0.09 eV (5% of their mean size) and at most 0.59 eV, in 20 cases.", "Between the atoms, a larger slab moved those differences in rev-vdW-DF2 by a mean 0.08 eV (4% of their mean size) and at most 0.37 eV, in 9 cases, and the formation energies by a mean 0.05 eV (4% of their mean size) and at most 0.20 eV, in 9 cases.", "With three times the starts, on the same potential, 1 of 119 states and 1 of 15 tops were new or over 0.05 eV lower."], "sites": [{"site_under_the_outermost_atoms_Å": 0.0, "the_guest_lies": "beside or over the vacancy, rather than in it", "formation_energy_eV": {"rev-vdW-DF2": 1.89, "RPBE": 1.66, "BEEF-vdW": 1.69, "r²SCAN+rVV10": 1.99, "range": "0.33 eV, 18% of their mean size", "signs": "agree"}, "energy_over_that_at_4.2_Å_eV": {"rev-vdW-DF2": 0.23, "RPBE": 0.1, "BEEF-vdW": 0.06, "r²SCAN+rVV10": 0.22, "range": "0.17 eV, 111% of their mean size", "signs": "agree"}, "in_rev-vdW-DF2": {"move_off_the_site_Å": 1.1, "height_over_the_clean_face's_outermost_atoms_Å": 0.09, "nearest_neighbours_Å": {"Si": [2.31, 2.36], "Ta": [2.52, 2.66]}, "bader_charge_e": -0.92, "largest_move_of_a_film_atom_Å": 0.26, "it_and_its_neighbours_Å": "Ru 0.00 0.00 0.09; Si -0.59 -0.08 -2.14; Si -0.57 -2.27 -0.16; Ta 1.85 -1.09 -1.24; Ta -1.78 1.77 -0.80"}}, {"site_under_the_outermost_atoms_Å": 0.4, "the_guest_lies": "in the site", "formation_energy_eV": {"rev-vdW-DF2": 1.5, "RPBE": 1.26, "BEEF-vdW": 1.23, "r²SCAN+rVV10": 1.49, "range": "0.27 eV, 20% of their mean size", "signs": "agree"}, "energy_over_that_at_4.2_Å_eV": {"rev-vdW-DF2": -0.16, "RPBE": -0.3, "BEEF-vdW": -0.39, "r²SCAN+rVV10": -0.27, "range": "0.23 eV, 82% of their mean size", "signs": "agree"}, "in_rev-vdW-DF2": {"move_off_the_site_Å": 0.27, "height_over_the_clean_face's_outermost_atoms_Å": -0.26, "nearest_neighbours_Å": {"Si": [2.45, 2.52, 2.66], "Ta": [2.57, 2.8, 2.94]}, "bader_charge_e": -0.74, "largest_move_of_a_film_atom_Å": 0.48, "it_and_its_neighbours_Å": "Ru 0.00 0.00 -0.26; Si 1.02 -0.63 -2.40; Si 1.02 -2.30 -0.47; Ta -1.40 -1.70 -1.58; Si -0.12 2.14 -1.82; Ta 2.29 1.28 -1.25; Ta -2.50 1.23 -1.19"}}, {"site_under_the_outermost_atoms_Å": 1.9, "the_guest_lies": "in the site", "formation_energy_eV": {"rev-vdW-DF2": 1.13, "RPBE": 1.07, "BEEF-vdW": 1.11, "r²SCAN+rVV10": 1.23, "range": "0.16 eV, 14% of their mean size", "signs": "agree"}, "energy_over_that_at_4.2_Å_eV": {"rev-vdW-DF2": -0.54, "RPBE": -0.49, "BEEF-vdW": -0.52, "r²SCAN+rVV10": -0.53, "range": "0.05 eV, 10% of their mean size", "signs": "agree"}, "in_rev-vdW-DF2": {"move_off_the_site_Å": 0.08, "height_over_the_clean_face's_outermost_atoms_Å": -1.84, "nearest_neighbours_Å": {"Si": [2.53, 2.54, 2.62, 2.79, 2.86], "Ta": [2.57, 2.62, 2.66, 2.75, 2.94]}, "bader_charge_e": -0.81, "largest_move_of_a_film_atom_Å": 0.15, "it_and_its_neighbours_Å": "Ru 0.00 0.00 -1.84; Si 1.17 1.16 0.08; Si 0.05 -2.08 -0.38; Ta -1.20 1.99 -0.74; Ta 2.34 -0.96 -1.17; Si -1.15 -1.85 -3.30; Ta -2.39 -1.00 -1.23; Ta 1.18 -0.79 -4.19; Si 2.29 1.21 -2.87; Si -2.38 1.16 -2.91; Ta -0.02 2.26 -3.72"}}, {"site_under_the_outermost_atoms_Å": 4.2, "the_guest_lies": "in the site", "formation_energy_eV": {"rev-vdW-DF2": 1.66, "RPBE": 1.56, "BEEF-vdW": 1.63, "r²SCAN+rVV10": 1.76, "range": "0.20 eV, 12% of their mean size", "signs": "agree"}, "in_rev-vdW-DF2": {"move_off_the_site_Å": 0.22, "height_over_the_clean_face's_outermost_atoms_Å": -3.93, "nearest_neighbours_Å": {"Si": [2.47, 2.63, 2.66, 2.67, 2.8], "Ta": [2.59, 2.67, 2.82, 2.84, 2.85]}, "bader_charge_e": -0.78, "largest_move_of_a_film_atom_Å": 0.23, "it_and_its_neighbours_Å": "Ru 0.00 0.00 -3.93; Si -0.02 2.38 -3.26; Ta -0.11 0.27 -1.36; Si -0.14 -2.20 -2.50; Si 2.23 0.99 -4.99; Si 1.10 -1.87 -5.49; Ta 2.33 -1.16 -3.30; Si -2.42 0.99 -4.94; Ta -2.49 -1.16 -3.29; Ta -1.25 -0.92 -6.32; Ta -0.05 2.09 -5.88"}}], "run_times": ["rev-vdW-DF2 single points on a crystal at several volumes in VASP, 3 runs (2 to 9 atoms): 370 to 716 s each on 16 vCPUs (AMD EPYC).", "RPBE single points on a crystal at several volumes in VASP, 3 runs (2 to 9 atoms): 23 to 119 s each on 16 vCPUs (AMD EPYC).", "BEEF-vdW single points on a crystal at several volumes in VASP, 3 runs (2 to 9 atoms): 384 to 758 s each on 16 vCPUs (AMD EPYC).", "r²SCAN+rVV10 single points on a crystal at several volumes in VASP, 3 runs (2 to 9 atoms): 132 to 454 s each on 16 vCPUs (AMD EPYC).", "a search with the learned potential PET-MAD, 5 runs (76 atoms): 40 to 117 s each on 16 vCPUs (AMD EPYC).", "rev-vdW-DF2 relaxation of a slab in VASP, with the learned potential PET-MAD choosing the steps, 7 runs (76 atoms): 464 to 1,261 s each on 16 vCPUs (AMD EPYC, Intel Xeon).", "rev-vdW-DF2 single point on a slab in VASP, with Bader's charges by critic2, 5 runs (76 atoms): 465 to 656 s each on 16 vCPUs (AMD EPYC, Intel Xeon).", "RPBE, BEEF-vdW and r²SCAN+rVV10 single points on a slab in VASP, 5 runs (76 atoms): 2,174 to 3,269 s each on 16 vCPUs (AMD EPYC, Intel Xeon).", "rev-vdW-DF2 test for spin in VASP, 5 runs (76 atoms): 762 to 1,088 s each on 16 vCPUs (AMD EPYC, Intel Xeon)."]}